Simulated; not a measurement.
{"fragment": "HCN", "formula": "CHN", "face": "Ni(111)", "about": "Part of a network of reactions for the thermal atomic layer deposition of Ni on itself. The slab was cut from the crystal at rev-vdW-DF2's lattice (a = 3.497 Å), and is 6.1 Å thick, with its lowest 50% of atoms held. It's a magnet in rev-vdW-DF2, with up to 0.7 μB on an atom, and the learned potentials that proposed its structures take no spin. In rev-vdW-DF2's tests of this slab with Cl, CO and an adatom, a finer k-mesh than the energies' moved an energy of adsorption by up to 0.01 eV (0.8%), a wider cell (where the site was the same) by 0.007 eV (0.4%), and more held layers by 0.01 eV (0.6%), where the percentages are of those energies' mean size. r²SCAN+rVV10 makes the clean slab a stronger magnet than rev-vdW-DF2 does (0.81 μB an atom against 0.65), and can stand apart on it: counted from CH₄ and H₂, it puts a C atom 0.48 eV higher, against at most 0.13 on the pure metals without spin.", "method": "Plane-wave PAW DFT. rev-vdW-DF2 made the structures and vibrations, from starts that learned potentials proposed, and r²SCAN+rVV10, optB88-vdW and RPBE are single points on those structures. optB88-vdW is close kin to rev-vdW-DF2, so their agreement shows little, and RPBE has no dispersion, so it binds large fragments too weakly. A star marks what is adsorbed. Each fragment is alone in its cell on a clean face, where a film that grows is crowded and rough. Energies are electronic, with no zero-point energy unless they say so. The slab is Ni64, with its lowest 32 atoms held, in a cell of 0.85 nm² by 22.5 Å, with a dipole correction. Its k-mesh is 2×2 shifted for structures and 3×3 shifted for energies, which are extrapolated from a Gaussian smearing of 0.2 eV. Each energy had a search for lower electronic states. rev-vdW-DF2's also tested for a magnet, and the other methods have spin only where it found one. Free molecules and solids were relaxed in rev-vdW-DF2 too, in cells and meshes of their own, and each method has one cutoff for them and the slab. Atoms count as bonded within 1.22 times the sum of their covalent radii plus 0.1 Å, and hollows of different stacking aren't told apart. Wavenumbers are with the slab held still, so by the reduced mass the stretch of a bond to one of its atoms is too low, by up to about half where that atom is much the lighter.", "search": "The learned potential PET-MAD relaxed 40 starts, which were made by docking it at random sites. It then tried 16 changes to the lowest. Another learned potential relaxed 96 more starts. DFT relaxed 2 of the proposed structures.", "known_errors": ["Against 9 binding energies of H, O and small molecules on Ru, Rh and Ir, derived from measurements, the mean absolute error was 0.33 eV (29% of the mean size) in rev-vdW-DF2, 0.49 (43%) in r²SCAN+rVV10, 0.33 (29%) in optB88-vdW and 0.29 (25%) in RPBE. In rev-vdW-DF2, all of them were too strong. RPBE's error is mostly that of NH₃ and two alkanes, which it binds too weakly or not at all. In rev-vdW-DF2, 7 differences between them of over 0.2 eV (0.61 on average) were 25% off, and 100% had the right sign. So rev-vdW-DF2 missed our pass mark (0.2 eV and 25%, with differences under 50% off and 85% right in sign). Trends between faces are barely tested. No measured case had a halogen, a precursor or a large ligand, or was on Mo or a compound.", "A random 75 early fragments were searched again, about three times as hard and from another seed. In rev-vdW-DF2 that found a state over 0.1 eV lower (3% of a mean formation energy) in 6 of them, by at most 0.8 eV. The larger ones among them had had about 50 to 65 starts on PET-MAD, where later ones have 112."], "adsorption_energy_eV": {"reaction": "HCN(g) → HCN*", "rev-vdW-DF2": -1.7, "r²SCAN+rVV10": -1.92, "optB88-vdW": -1.55, "RPBE": -0.83, "range": "1.09 eV, 73% of their mean size (0.37 eV without RPBE)", "signs": "agree"}, "formation_energy_eV": {"reaction": "CH4(g) + NH3(g) → HCN* + 3 H2(g)", "rev-vdW-DF2": 1.51, "r²SCAN+rVV10": 1.67, "optB88-vdW": 1.55, "RPBE": 2.37, "range": "0.86 eV, 48% of their mean size (0.16 eV without RPBE)", "signs": "agree"}, "desorption": {"about": "Whole, by detailed balance with an ideal gas, assuming that every collision sticks with no barrier, on 15 sites a nm². It may react sooner. The adsorbate's atoms vibrate harmonically on a rigid slab, with imaginary modes and those under 50 cm⁻¹ raised to that, which understates the entropy of what is loosely bound.", "°C": [200, 300, 400], "rev-vdW-DF2_zero_point_change_on_adsorbing_eV": 0.04, "free_energy_of_adsorption_at_10_Pa_eV": {"rev-vdW-DF2": [-0.47, -0.22, 0.03], "r²SCAN+rVV10": [-0.69, -0.44, -0.19], "optB88-vdW": [-0.33, -0.07, 0.18], "RPBE": [0.39, 0.64, 0.89]}, "log10_rate_constant_per_s": {"rev-vdW-DF2": [-0.9, 2.2, 4.3], "r²SCAN+rVV10": [-3.2, 0.3, 2.7], "optB88-vdW": [0.7, 3.5, 5.4], "RPBE": [8.3, 9.8, 10.8], "range": [11.5, 9.5, 8.1], "range_without_RPBE": [3.9, 3.2, 2.7]}}, "in_rev-vdW-DF2": {"bonded": "C to 3 Ni; N to 3 Ni", "bonds_to_the_slab_Å": {"C1–Ni(s)": [1.99, 2.03, 2.03], "N3–Ni(s)": [1.87, 1.95, 1.95]}, "own_bonds_Å": {"C1–H2": 1.1, "C1–N3": 1.32}, "bader_charge_e": -0.74, "bader_charges_e": {"C1": 0.24, "H2": 0.11, "N3": -1.08}, "work_function_eV": {"clean": 5.33, "with_it": 5.02}, "d_band_centre_of_the_bonded_atoms_when_clean_eV": -1.46, "moment_of_the_cell_μB": {"clean": 41.45, "with_it": 40.15}, "largest_move_of_a_slab_atom_Å": 0.12, "wavenumbers_cm-1": "226 269 325 376 439 724 1002 1294 2963", "poses_and_their_eV_above_it_on_the_structures_mesh": [["C to 3 Ni; N to 3 Ni", 0.0], ["C to 3 Ni; N to 3 Ni", 0.07]], "structure_Å": "C1 0.00 0.00 1.44; H2 -0.39 -0.23 2.44; N3 1.13 0.65 1.26; Ni(s) -1.28 -0.74 0.10; Ni(s) -0.15 1.46 0.04; Ni(s) 1.20 -0.87 0.04; Ni(s) 2.41 1.39 0.12"}, "run_times": ["a search for a fragment's poses with the learned potential PET-MAD (67 atoms): 207 s on 16 vCPUs (Intel Xeon).", "relaxations with a learned potential, and not DFT (67 atoms): 5 s on one shared H100.", "rev-vdW-DF2 relaxation of a slab, 3 runs (64 to 67 atoms): 78 to 182 s each on 16 vCPUs (AMD EPYC, Intel Xeon).", "rev-vdW-DF2 single point on a slab, with a search for lower electronic states, 3 runs (64 to 67 atoms): 145 to 391 s each on 16 vCPUs (AMD EPYC, Intel Xeon).", "r²SCAN+rVV10 single point on a slab, with a search for lower electronic states, 2 runs (64 to 67 atoms): 484 to 550 s each on 16 vCPUs (AMD EPYC, Intel Xeon).", "optB88-vdW single point on a slab, with a search for lower electronic states, 2 runs (64 to 67 atoms): 158 to 324 s each on 16 vCPUs (AMD EPYC, Intel Xeon).", "RPBE single point on a slab, with a search for lower electronic states, 2 runs (64 to 67 atoms): 130 to 316 s each on 16 vCPUs (AMD EPYC, Intel Xeon).", "rev-vdW-DF2 force constants of an adsorbate by finite differences in the DFT code (67 atoms): 383 s on 16 vCPUs (AMD EPYC)."]}